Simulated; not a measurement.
{"formula": "CuAl5Te8", "space_group": "P-42m", "property": "band gap", "method": {"name": "HSE06, without phonons or spin–orbit coupling, but for the values that name the coupling", "program": "dft", "known_error": "In our tests on 80 compounds of Cu or Ag, HSE06 missed the measured gap by 0.35 eV on average, and was usually too narrow."}, "notes": ["The change that spin–orbit coupling makes to the gap is from HSE06 made self-consistent with it."], "caution": "The crystal's structure or ground state is in some doubt; see the notes after the results.", "structure": {"cell": {"a": 5.917, "c": 12.037}, "sites": [["Cu", "1a", 0, 0, 0], ["Al", "1b", 0.5, 0.5, 0.5], ["Al", "4m", 0, 0.5, 0.2441], ["Te", "4n", 0.2338, 0.2338, 0.3831], ["Te", "4n", 0.2593, 0.2593, 0.8839]], "relaxed_in": "r²SCAN+rVV10", "starting_structure": "a calculated one, made by putting other elements into a structure from the Materials Project or the Crystallography Open Database and relaxing it with the learned potential PET-OMat"}, "values": {"band_gap_eV": 1.61, "gap_type": "indirect", "valence_top_at": "A", "conduction_bottom_at": "Γ", "least_direct_gap_eV": 1.74, "least_direct_gap_at": "Γ", "band_gap_with_spin_orbit_eV": 1.55, "gap_type_with_spin_orbit": "direct, or nearly so", "least_direct_gap_with_spin_orbit_eV": 1.55}, "ground_state": {"method": "r²SCAN+rVV10", "program": "dft", "energy_above_hull_meV_per_atom": 8, "band_gap_eV": 1.15, "band_gap_with_spin_orbit_eV": 1.14, "magnetic_order": "none"}, "notes_on_the_results": {"notes": ["The remaining notes are on the crystal's structure and ground state.", "The crystal lies 8 meV per atom above another structure of this formula, one built by analogy with a form of CuIn₅Te₈, in space group C2."]}, "run_times": {"this_property": ["HSE06 single point with band energies, 2 runs (14 atoms): 17 s (8 k-points, bands at 1 k-point) and 41 s (75 k-points, bands at 3 k-points) on 16 vCPUs (AMD EPYC).", "HSE06+SOC single point with band energies (14 atoms, 8 k-points, bands at 1 k-point): 73 s on 32 vCPUs (AMD EPYC).", "Together these used 54 vCPU-minutes."]}}